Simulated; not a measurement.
{"material": "amorphous Dy₀.₆In₀.₄O₁.₅ on 4H-SiC", "family": "amorphous insulators on GaN and silicon carbide", "design": {"channel": "4H-SiC", "host": "Dy", "guest": "In", "share": 0.4, "nitrogen": 0}, "what": "one periodic stack of partly crystallised Dy₀.₆In₀.₄O₁.₅ and 4H-SiC(0001), with two interfaces", "formula": "Dy24In16C120H24O72Si120", "method": "Quenched from the melt with the learned potential PET-MAD, and partly relaxed in r²SCAN (our DFT code) with the channel's inner planes held. The barriers use this stack's line-up, HSE06 edges for the channel, and dielectric-dependent PBE0 edges for the vibrating glass. The channel is two mirrored halves, whose backs are capped with hydrogen and face each other across a gap.", "check_against_measurements": {"summary": "Barriers for holes were compared with 18 photoemission values from three groups, mostly of simple oxides on GaN. A change of insulator within one group's values was 0.63 eV off, against 1.03 eV for predicting no change, but among the metal oxides alone it was hardly better than predicting no change. Barriers for electrons failed the same check (1.6 eV off, no better than no change), and oxynitrides, the interface's own dipole and the other properties are unchecked.", "properties": {"barrier for holes": {"bar": "missed, with an error in a change of 0.63 eV, where 0.5 was allowed and predicting no change gives 1.03", "least_change_taken_as_resolved": "0.65 eV"}}, "failed": {"barrier for electrons": "an error in a change of 1.63 eV, against a bar of 0.50 and 1.60 for predicting no change"}}, "known_limit": "Against 12 measured cases on GaN and SiC, ten of this method's conduction edges were within about 0.8 eV, as often high as low. MgO's was about 3 eV too low, and that of an oxide of Al and Ti 1.5 eV too high. So a change in the barrier for electrons between insulators was no better than predicting none. Where our DFT code holds a lanthanide's 4f shell in the core, it uses pslibrary's PAW files with an added f projector. That projector was set by agreement with VASP, so a repeat in VASP isn't wholly independent.", "caveats": ["The learned potential treated Dy as Y. DFT has Dy with its 4f shell in the core, so the edges leave out any 4f levels.", "By our own rule, a cell is partly crystallised if its cations' strongest Bragg peak is over half a perfect crystal's. Glassy ones have 0.15 to 0.4 of it, and some lie between.", "The hybrid's gaps of these glasses can miss those of real films by about 2 eV either way. Silica's is 9.9 eV against a measured 8.9 (Afanas'ev and Stesmans, 2000), and MgO's barriers on GaN are 2.3 eV for holes and 0.1 for electrons, against a measured 1.2 and 2.8 (Supardan and colleagues, 2019)."], "quench_ps": 13.8, "partly_crystallised": true, "strongest_bragg_peak_of_the_cations": 0.519, "barriers_ev": {"electrons": -0.584, "holes": 1.513}, "r2scan_gap_at_one_k_point_ev": 0.122, "largest_force_left_ev_angstrom": 0.215, "structure_from_learned_potential": {"lattice_angstrom": [[9.228, 5.328, 0.0], [-9.228, 5.328, 0.0], [0.0, 0.0, 46.387]], "sites_fractional": [["Si", 0.999, 0.4992, 0.5932], ["Si", 0.1686, 0.8355, 0.5922], ["Si", 0.0001, 0.0012, 0.5909], ["Si", 0.1661, 0.3285, 0.5902], ["Si", 0.3325, 0.6639, 0.5914], ["Si", 0.3349, 0.1659, 0.5911], ["Si", 0.4967, 0.4999, 0.5904], ["Si", 0.664, 0.8334, 0.5931], ["Si", 0.4998, 0.0017, 0.5917], ["Si", 0.6624, 0.3345, 0.5925], ["Si", 0.8309, 0.6684, 0.5934], ["Si", 0.8297, 0.1643, 0.5913], ["C", 0.1649, 0.6652, 0.5781], ["C", 0.3334, 0.9993, 0.5768], ["C", 0.167, 0.1644, 0.5762], ["C", 0.3301, 0.4981, 0.5763], ["C", 0.4987, 0.8326, 0.5776], ["C", 0.4992, 0.3339, 0.5767], ["C", 0.6661, 0.6682, 0.5777], ["C", 0.8313, 0.999, 0.5773], ["C", 0.6657, 0.1689, 0.5773], ["C", 0.8331, 0.501, 0.5786], ["C", 0.9993, 0.8329, 0.5779], ["C", 0.9985, 0.3329, 0.5778], ["Si", 0.166, 0.6662, 0.5375], ["Si", 0.3332, 0.9996, 0.5369], ["Si", 0.1668, 0.1661, 0.5365], ["Si", 0.3327, 0.4998, 0.5365], ["Si", 0.4999, 0.8331, 0.5373], ["Si", 0.5001, 0.3333, 0.5368], ["Si", 0.6671, 0.6675, 0.5374], ["Si", 0.8325, 0.9994, 0.5371], ["Si", 0.6663, 0.1672, 0.5371], ["Si", 0.8334, 0.5003, 0.5378], ["Si", 0.9997, 0.833, 0.5374], ["Si", 0.9995, 0.3336, 0.5372], ["C", 0.1667, 0.5, 0.523], ["C", 0.3333, 0.8333, 0.523], ["C", 0.1667, 1.0, 0.523], ["C", 0.3333, 0.3333, 0.523], ["C", 0.5, 0.6667, 0.523], ["C", 0.5, 0.1667, 0.523], ["C", 0.6667, 0.5, 0.523], ["C", 0.8333, 0.8333, 0.523], ["C", 0.6667, 1.0, 0.523], ["C", 0.8333, 0.3333, 0.523], ["C", 0.0, 0.6667, 0.523], ["C", 0.0, 0.1667, 0.523], ["Si", 0.1667, 0.5, 0.4822], ["Si", 0.3333, 0.8333, 0.4822], ["Si", 0.1667, 1.0, 0.4822], ["Si", 0.3333, 0.3333, 0.4822], ["Si", 0.5, 0.6667, 0.4822], ["Si", 0.5, 0.1667, 0.4822], ["Si", 0.6667, 0.5, 0.4822], ["Si", 0.8333, 0.8333, 0.4822], ["Si", 0.6667, 1.0, 0.4822], ["Si", 0.8333, 0.3333, 0.4822], ["Si", 0.0, 0.6667, 0.4822], ["Si", 0.0, 0.1667, 0.4822], ["C", 0.1667, 0.6667, 0.4686], ["C", 0.3333, 0.0, 0.4686], ["C", 0.1667, 0.1667, 0.4686], ["C", 0.3333, 0.5, 0.4686], ["C", 0.5, 0.8333, 0.4686], ["C", 0.5, 0.3333, 0.4686], ["C", 0.6667, 0.6667, 0.4686], ["C", 0.8333, 0.0, 0.4686], ["C", 0.6667, 0.1667, 0.4686], ["C", 0.8333, 0.5, 0.4686], ["C", 0.0, 0.8333, 0.4686], ["C", 0.0, 0.3333, 0.4686], ["Si", 0.1667, 0.6667, 0.4279], ["Si", 0.3333, 0.0, 0.4279], ["Si", 0.1667, 0.1667, 0.4279], ["Si", 0.3333, 0.5, 0.4279], ["Si", 0.5, 0.8333, 0.4279], ["Si", 0.5, 0.3333, 0.4279], ["Si", 0.6667, 0.6667, 0.4279], ["Si", 0.8333, 0.0, 0.4279], ["Si", 0.6667, 0.1667, 0.4279], ["Si", 0.8333, 0.5, 0.4279], ["Si", 0.0, 0.8333, 0.4279], ["Si", 0.0, 0.3333, 0.4279], ["C", 1.0, 0.5, 0.4145], ["C", 0.1667, 0.8333, 0.4145], ["C", 0.0, 0.0, 0.4145], ["C", 0.1667, 0.3333, 0.4145], ["C", 0.3333, 0.6667, 0.4145], ["C", 0.3333, 0.1667, 0.4145], ["C", 0.5, 0.5, 0.4145], ["C", 0.6667, 0.8333, 0.4145], ["C", 0.5, 1.0, 0.4145], ["C", 0.6667, 0.3333, 0.4145], ["C", 0.8333, 0.6667, 0.4145], ["C", 0.8333, 0.1667, 0.4145], ["Si", 1.0, 0.5, 0.3737], ["Si", 0.1667, 0.8333, 0.3737], ["Si", 0.0, 0.0, 0.3737], ["Si", 0.1667, 0.3333, 0.3737], ["Si", 0.3333, 0.6667, 0.3737], ["Si", 0.3333, 0.1667, 0.3737], ["Si", 0.5, 0.5, 0.3737], ["Si", 0.6667, 0.8333, 0.3737], ["Si", 0.5, 1.0, 0.3737], ["Si", 0.6667, 0.3333, 0.3737], ["Si", 0.8333, 0.6667, 0.3737], ["Si", 0.8333, 0.1667, 0.3737], ["C", 0.1667, 0.6667, 0.3601], ["C", 0.3333, 0.0, 0.3601], ["C", 0.1667, 0.1667, 0.3601], ["C", 0.3333, 0.5, 0.3601], ["C", 0.5, 0.8333, 0.3601], ["C", 0.5, 0.3333, 0.3601], ["C", 0.6667, 0.6667, 0.3601], ["C", 0.8333, 0.0, 0.3601], ["C", 0.6667, 0.1667, 0.3601], ["C", 0.8333, 0.5, 0.3601], ["C", 0.0, 0.8333, 0.3601], ["C", 0.0, 0.3333, 0.3601], ["H", 0.1667, 0.6667, 0.337], ["H", 0.3333, 0.0, 0.337], ["H", 0.1667, 0.1667, 0.337], ["H", 0.3333, 0.5, 0.337], ["H", 0.5, 0.8333, 0.337], ["H", 0.5, 0.3333, 0.337], ["H", 0.6667, 0.6667, 0.337], ["H", 0.8333, 0.0, 0.337], ["H", 0.6667, 0.1667, 0.337], ["H", 0.8333, 0.5, 0.337], ["H", 0.0, 0.8333, 0.337], ["H", 0.0, 0.3333, 0.337], ["Si", 0.9968, 0.4997, 0.9998], ["Si", 0.1684, 0.839, 0.9983], ["Si", 0.9986, 0.9992, 0.9987], ["Si", 0.1647, 0.334, 0.0004], ["Si", 0.3329, 0.6693, 0.998], ["Si", 0.3316, 0.1697, 0.0001], ["Si", 0.5025, 0.5035, 0.9984], ["Si", 0.6643, 0.8337, 0.9999], ["Si", 0.4988, 0.003, 0.9984], ["Si", 0.6625, 0.3356, 0.9998], ["Si", 0.8362, 0.6676, 0.9992], ["Si", 0.8326, 0.1709, 0.9976], ["C", 0.1658, 0.6683, 0.0127], ["C", 0.334, 0.0027, 0.0137], ["C", 0.1636, 0.1669, 0.014], ["C", 0.334, 0.5028, 0.0128], ["C", 0.4977, 0.8352, 0.0132], ["C", 0.4984, 0.3368, 0.014], ["C", 0.6681, 0.6684, 0.0135], ["C", 0.832, 0.0031, 0.0126], ["C", 0.6662, 0.1682, 0.0128], ["C", 0.8317, 0.5001, 0.0141], ["C", 0.001, 0.8351, 0.0134], ["C", 0.9977, 0.3337, 0.0138], ["Si", 0.1667, 0.6671, 0.0534], ["Si", 0.3335, 0.0002, 0.0537], ["Si", 0.1659, 0.1663, 0.054], ["Si", 0.3338, 0.5008, 0.0535], ["Si", 0.4992, 0.8336, 0.0536], ["Si", 0.4998, 0.3343, 0.054], ["Si", 0.667, 0.6667, 0.0537], ["Si", 0.8333, 0.001, 0.0533], ["Si", 0.6667, 0.1666, 0.0534], ["Si", 0.8331, 0.5001, 0.054], ["Si", 0.0004, 0.8338, 0.0536], ["Si", 0.9991, 0.333, 0.0539], ["C", 0.1667, 0.5, 0.0677], ["C", 0.3333, 0.8333, 0.0677], ["C", 0.1667, 1.0, 0.0677], ["C", 0.3333, 0.3333, 0.0677], ["C", 0.5, 0.6667, 0.0677], ["C", 0.5, 0.1667, 0.0677], ["C", 0.6667, 0.5, 0.0677], ["C", 0.8333, 0.8333, 0.0677], ["C", 0.6667, 1.0, 0.0677], ["C", 0.8333, 0.3333, 0.0677], ["C", 0.0, 0.6667, 0.0677], ["C", 0.0, 0.1667, 0.0677], ["Si", 0.1667, 0.5, 0.1086], ["Si", 0.3333, 0.8333, 0.1086], ["Si", 0.1667, 1.0, 0.1086], ["Si", 0.3333, 0.3333, 0.1086], ["Si", 0.5, 0.6667, 0.1086], ["Si", 0.5, 0.1667, 0.1086], ["Si", 0.6667, 0.5, 0.1086], ["Si", 0.8333, 0.8333, 0.1086], ["Si", 0.6667, 1.0, 0.1086], ["Si", 0.8333, 0.3333, 0.1086], ["Si", 0.0, 0.6667, 0.1086], ["Si", 0.0, 0.1667, 0.1086], ["C", 0.1667, 0.6667, 0.1222], ["C", 0.3333, 0.0, 0.1222], ["C", 0.1667, 0.1667, 0.1222], ["C", 0.3333, 0.5, 0.1222], ["C", 0.5, 0.8333, 0.1222], ["C", 0.5, 0.3333, 0.1222], ["C", 0.6667, 0.6667, 0.1222], ["C", 0.8333, 0.0, 0.1222], ["C", 0.6667, 0.1667, 0.1222], ["C", 0.8333, 0.5, 0.1222], ["C", 0.0, 0.8333, 0.1222], ["C", 0.0, 0.3333, 0.1222], ["Si", 0.1667, 0.6667, 0.1628], ["Si", 0.3333, 0.0, 0.1628], ["Si", 0.1667, 0.1667, 0.1628], ["Si", 0.3333, 0.5, 0.1628], ["Si", 0.5, 0.8333, 0.1628], ["Si", 0.5, 0.3333, 0.1628], ["Si", 0.6667, 0.6667, 0.1628], ["Si", 0.8333, 0.0, 0.1628], ["Si", 0.6667, 0.1667, 0.1628], ["Si", 0.8333, 0.5, 0.1628], ["Si", 0.0, 0.8333, 0.1628], ["Si", 0.0, 0.3333, 0.1628], ["C", 1.0, 0.5, 0.1763], ["C", 0.1667, 0.8333, 0.1763], ["C", 0.0, 0.0, 0.1763], ["C", 0.1667, 0.3333, 0.1763], ["C", 0.3333, 0.6667, 0.1763], ["C", 0.3333, 0.1667, 0.1763], ["C", 0.5, 0.5, 0.1763], ["C", 0.6667, 0.8333, 0.1763], ["C", 0.5, 1.0, 0.1763], ["C", 0.6667, 0.3333, 0.1763], ["C", 0.8333, 0.6667, 0.1763], ["C", 0.8333, 0.1667, 0.1763], ["Si", 1.0, 0.5, 0.2171], ["Si", 0.1667, 0.8333, 0.2171], ["Si", 0.0, 0.0, 0.2171], ["Si", 0.1667, 0.3333, 0.2171], ["Si", 0.3333, 0.6667, 0.2171], ["Si", 0.3333, 0.1667, 0.2171], ["Si", 0.5, 0.5, 0.2171], ["Si", 0.6667, 0.8333, 0.2171], ["Si", 0.5, 1.0, 0.2171], ["Si", 0.6667, 0.3333, 0.2171], ["Si", 0.8333, 0.6667, 0.2171], ["Si", 0.8333, 0.1667, 0.2171], ["C", 0.1667, 0.6667, 0.2307], ["C", 0.3333, 0.0, 0.2307], ["C", 0.1667, 0.1667, 0.2307], ["C", 0.3333, 0.5, 0.2307], ["C", 0.5, 0.8333, 0.2307], ["C", 0.5, 0.3333, 0.2307], ["C", 0.6667, 0.6667, 0.2307], ["C", 0.8333, 0.0, 0.2307], ["C", 0.6667, 0.1667, 0.2307], ["C", 0.8333, 0.5, 0.2307], ["C", 0.0, 0.8333, 0.2307], ["C", 0.0, 0.3333, 0.2307], ["H", 0.1667, 0.6667, 0.2538], ["H", 0.3333, 0.0, 0.2538], ["H", 0.1667, 0.1667, 0.2538], ["H", 0.3333, 0.5, 0.2538], ["H", 0.5, 0.8333, 0.2538], ["H", 0.5, 0.3333, 0.2538], ["H", 0.6667, 0.6667, 0.2538], ["H", 0.8333, 0.0, 0.2538], ["H", 0.6667, 0.1667, 0.2538], ["H", 0.8333, 0.5, 0.2538], ["H", 0.0, 0.8333, 0.2538], ["H", 0.0, 0.3333, 0.2538], ["O", 0.8228, 0.1606, 0.6261], ["O", 0.8032, 0.5075, 0.6753], ["O", 0.1706, 0.8344, 0.6268], ["O", 0.7509, 0.4686, 0.7738], ["O", 0.2674, 0.445, 0.8583], ["O", 0.6513, 0.7811, 0.8478], ["In", 0.648, 0.8053, 0.7208], ["Dy", 0.5243, 0.5812, 0.8698], ["O", 0.0155, 0.7408, 0.7057], ["O", 0.562, 0.1353, 0.758], ["O", 0.3772, 0.9485, 0.6935], ["O", 0.6528, 0.827, 0.9653], ["Dy", 0.1425, 0.6672, 0.9345], ["O", 0.0148, 0.9991, 0.6842], ["O", 0.9883, 0.4956, 0.9649], ["O", 0.7468, 0.2546, 0.7044], ["O", 0.5011, 0.652, 0.9126], ["Dy", 0.8162, 0.9961, 0.8716], ["O", 0.5426, 0.6374, 0.6916], ["In", 0.8366, 0.0404, 0.7768], ["In", 0.3954, 0.4548, 0.7186], ["O", 0.6472, 0.835, 0.787], ["O", 0.4906, 0.5031, 0.6245], ["Dy", 0.7467, 0.6837, 0.7831], ["In", 0.5953, 0.918, 0.8262], ["Dy", 0.1007, 0.6798, 0.8126], ["O", 0.1772, 0.8448, 0.9638], ["In", 0.4218, 0.6902, 0.7767], ["O", 0.665, 0.8426, 0.6279], ["O", 0.8, 0.1006, 0.8188], ["Dy", 0.1967, 0.4719, 0.658], ["O", 0.5098, 0.5155, 0.9634], ["O", 0.5063, 0.5719, 0.7576], ["O", 0.5585, 0.3908, 0.7176], ["O", 0.8951, 0.2526, 0.7651], ["O", 0.9834, 0.2116, 0.8877], ["O", 0.4883, 0.3614, 0.853], ["O", 0.9462, 0.9238, 0.7818], ["O", 0.5406, 0.1477, 0.8203], ["In", 0.3302, 0.4719, 0.9369], ["In", 0.2405, 0.42, 0.8139], ["Dy", 0.1901, 0.1577, 0.6556], ["O", 0.9858, 0.2664, 0.6741], ["O", 0.6512, 0.3349, 0.9654], ["In", 0.9407, 0.2525, 0.7179], ["O", 0.5726, 0.9926, 0.8677], ["Dy", 0.2172, 0.7563, 0.7203], ["O", 0.3309, 0.1732, 0.966], ["O", 0.2111, 0.9338, 0.7486], ["O", 0.6582, 0.34, 0.6273], ["O", 0.2136, 0.6837, 0.7692], ["Dy", 0.2189, 0.2081, 0.8721], ["Dy", 0.3689, 0.9634, 0.78], ["O", 0.1582, 0.3337, 0.9656], ["In", 0.4203, 0.2593, 0.8132], ["Dy", 0.8036, 0.3128, 0.657], ["O", 0.3345, 0.8612, 0.9117], ["Dy", 0.013, 0.6957, 0.6581], ["O", 0.0107, 0.4924, 0.7277], ["O", 0.3249, 0.369, 0.6769], ["O", 0.621, 0.213, 0.9112], ["O", 0.4734, 0.8343, 0.7399], ["O", 0.0159, 0.9894, 0.8627], ["Dy", 0.5944, 0.4977, 0.6612], ["O", 0.1658, 0.3167, 0.6247], ["Dy", 0.3938, 0.0946, 0.9311], ["O", 0.8448, 0.0169, 0.7317], ["In", 0.0462, 0.9553, 0.821], ["O", 0.5002, 0.0047, 0.9632], ["In", 0.5666, 0.0584, 0.7158], ["O", 0.2228, 0.9252, 0.8183], ["O", 0.9046, 0.6985, 0.8218], ["O", 0.1988, 0.1987, 0.8204], ["In", 0.8025, 0.3521, 0.937], ["O", 0.0319, 0.4466, 0.8104], ["Dy", 0.7201, 0.7079, 0.9339], ["O", 0.002, 0.0114, 0.6257], ["O", 0.7943, 0.7259, 0.7375], ["O", 0.7311, 0.624, 0.8898], ["O", 0.1843, 0.5083, 0.9136], ["O", 0.5023, 0.0049, 0.626], ["In", 0.0983, 0.4506, 0.764], ["O", 0.7983, 0.3791, 0.8501], ["Dy", 0.009, 0.1581, 0.935], ["In", 0.5313, 0.3193, 0.7591], ["O", 0.1104, 0.672, 0.8599], ["O", 0.9328, 0.5122, 0.906], ["O", 0.8408, 0.186, 0.9619], ["O", 0.9927, 0.9977, 0.9641], ["O", 0.3806, 0.8002, 0.8141], ["Dy", 0.3261, 0.8917, 0.8651], ["O", 0.2509, 0.2625, 0.9162], ["O", 0.1776, 0.3547, 0.7347], ["O", 0.3309, 0.6549, 0.6262], ["O", 0.3325, 0.6707, 0.9626], ["O", 0.3376, 0.1644, 0.6253], ["Dy", 0.0603, 0.4373, 0.8761], ["O", 0.8408, 0.6653, 0.9648], ["O", 0.3495, 0.0929, 0.8799], ["O", 0.8292, 0.6699, 0.6283], ["O", 0.9982, 0.4943, 0.6292], ["Dy", 0.821, 0.5213, 0.7218], ["In", 0.8734, 0.5926, 0.8666], ["Dy", 0.0123, 0.9218, 0.7283], ["O", 0.2087, 0.6645, 0.677], ["Dy", 0.7818, 0.2984, 0.8038], ["O", 0.6456, 0.9472, 0.6861], ["In", 0.5884, 0.2207, 0.8671], ["Dy", 0.4352, 0.8447, 0.6579], ["O", 0.7724, 0.9323, 0.9149], ["Dy", 0.5387, 0.8723, 0.9303], ["Dy", 0.8369, 0.0022, 0.6569]]}, "structure_after_r2scan": {"lattice_angstrom": [[9.228, 5.328, 0.0], [-9.228, 5.328, 0.0], [0.0, 0.0, 46.387]], "sites_fractional": [["Si", 0.0005, 0.4984, 0.5936], ["Si", 0.1697, 0.8354, 0.5925], ["Si", 0.0012, 0.0017, 0.5914], ["Si", 0.1674, 0.3284, 0.5904], ["Si", 0.3336, 0.6637, 0.5919], ["Si", 0.3368, 0.1664, 0.5913], ["Si", 0.4967, 0.4991, 0.5905], ["Si", 0.6665, 0.8342, 0.5936], ["Si", 0.5017, 0.0024, 0.5925], ["Si", 0.6648, 0.3355, 0.5927], ["Si", 0.8335, 0.6688, 0.5933], ["Si", 0.8313, 0.1642, 0.5918], ["C", 0.1643, 0.6635, 0.5782], ["C", 0.3329, 0.9969, 0.5769], ["C", 0.1666, 0.1625, 0.5763], ["C", 0.3293, 0.4966, 0.5763], ["C", 0.4982, 0.8308, 0.5778], ["C", 0.4993, 0.3318, 0.5767], ["C", 0.6654, 0.6662, 0.5779], ["C", 0.8307, 0.9973, 0.5775], ["C", 0.6652, 0.1673, 0.5777], ["C", 0.8333, 0.4999, 0.5787], ["C", 0.9986, 0.8318, 0.578], ["C", 0.9979, 0.331, 0.578], ["Si", 0.1665, 0.6664, 0.5374], ["Si", 0.3339, 0.0, 0.5368], ["Si", 0.1674, 0.1664, 0.5364], ["Si", 0.3331, 0.5001, 0.5364], ["Si", 0.5005, 0.8336, 0.5372], ["Si", 0.5005, 0.3336, 0.5367], ["Si", 0.6676, 0.6678, 0.5372], ["Si", 0.8332, 0.9998, 0.5371], ["Si", 0.6668, 0.1675, 0.5372], ["Si", 0.8341, 0.5007, 0.5376], ["Si", 0.0003, 0.8334, 0.5373], ["Si", 1.0, 0.3338, 0.5372], ["C", 0.1667, 0.5, 0.523], ["C", 0.3333, 0.8333, 0.523], ["C", 0.1667, 1.0, 0.523], ["C", 0.3333, 0.3333, 0.523], ["C", 0.5, 0.6667, 0.523], ["C", 0.5, 0.1667, 0.523], ["C", 0.6667, 0.5, 0.523], ["C", 0.8333, 0.8333, 0.523], ["C", 0.6667, 1.0, 0.523], ["C", 0.8333, 0.3333, 0.523], ["C", 0.0, 0.6667, 0.523], ["C", 0.0, 0.1667, 0.523], ["Si", 0.1667, 0.5, 0.4822], ["Si", 0.3333, 0.8333, 0.4822], ["Si", 0.1667, 1.0, 0.4822], ["Si", 0.3333, 0.3333, 0.4822], ["Si", 0.5, 0.6667, 0.4822], ["Si", 0.5, 0.1667, 0.4822], ["Si", 0.6667, 0.5, 0.4822], ["Si", 0.8333, 0.8333, 0.4822], ["Si", 0.6667, 1.0, 0.4822], ["Si", 0.8333, 0.3333, 0.4822], ["Si", 0.0, 0.6667, 0.4822], ["Si", 0.0, 0.1667, 0.4822], ["C", 0.1667, 0.6667, 0.4686], ["C", 0.3333, 0.0, 0.4686], ["C", 0.1667, 0.1667, 0.4686], ["C", 0.3333, 0.5, 0.4686], ["C", 0.5, 0.8333, 0.4686], ["C", 0.5, 0.3333, 0.4686], ["C", 0.6667, 0.6667, 0.4686], ["C", 0.8333, 0.0, 0.4686], ["C", 0.6667, 0.1667, 0.4686], ["C", 0.8333, 0.5, 0.4686], ["C", 0.0, 0.8333, 0.4686], ["C", 0.0, 0.3333, 0.4686], ["Si", 0.1667, 0.6667, 0.4279], ["Si", 0.3333, 0.0, 0.4279], ["Si", 0.1667, 0.1667, 0.4279], ["Si", 0.3333, 0.5, 0.4279], ["Si", 0.5, 0.8333, 0.4279], ["Si", 0.5, 0.3333, 0.4279], ["Si", 0.6667, 0.6667, 0.4279], ["Si", 0.8333, 0.0, 0.4279], ["Si", 0.6667, 0.1667, 0.4279], ["Si", 0.8333, 0.5, 0.4279], ["Si", 0.0, 0.8333, 0.4279], ["Si", 0.0, 0.3333, 0.4279], ["C", 1.0, 0.5, 0.4145], ["C", 0.1667, 0.8333, 0.4145], ["C", 0.0, 0.0, 0.4145], ["C", 0.1667, 0.3333, 0.4145], ["C", 0.3333, 0.6667, 0.4145], ["C", 0.3333, 0.1667, 0.4145], ["C", 0.5, 0.5, 0.4145], ["C", 0.6667, 0.8333, 0.4145], ["C", 0.5, 1.0, 0.4145], ["C", 0.6667, 0.3333, 0.4145], ["C", 0.8333, 0.6667, 0.4145], ["C", 0.8333, 0.1667, 0.4145], ["Si", 1.0, 0.5, 0.3737], ["Si", 0.1667, 0.8333, 0.3737], ["Si", 0.0, 0.0, 0.3737], ["Si", 0.1667, 0.3333, 0.3737], ["Si", 0.3333, 0.6667, 0.3737], ["Si", 0.3333, 0.1667, 0.3737], ["Si", 0.5, 0.5, 0.3737], ["Si", 0.6667, 0.8333, 0.3737], ["Si", 0.5, 1.0, 0.3737], ["Si", 0.6667, 0.3333, 0.3737], ["Si", 0.8333, 0.6667, 0.3737], ["Si", 0.8333, 0.1667, 0.3737], ["C", 0.1667, 0.6667, 0.3601], ["C", 0.3333, 0.0, 0.3601], ["C", 0.1667, 0.1667, 0.3601], ["C", 0.3333, 0.5, 0.3601], ["C", 0.5, 0.8333, 0.3601], ["C", 0.5, 0.3333, 0.3601], ["C", 0.6667, 0.6667, 0.3601], ["C", 0.8333, 0.0, 0.3601], ["C", 0.6667, 0.1667, 0.3601], ["C", 0.8333, 0.5, 0.3601], ["C", 0.0, 0.8333, 0.3601], ["C", 0.0, 0.3333, 0.3601], ["H", 0.1667, 0.6667, 0.337], ["H", 0.3333, 0.0, 0.337], ["H", 0.1667, 0.1667, 0.337], ["H", 0.3333, 0.5, 0.337], ["H", 0.5, 0.8333, 0.337], ["H", 0.5, 0.3333, 0.337], ["H", 0.6667, 0.6667, 0.337], ["H", 0.8333, 0.0, 0.337], ["H", 0.6667, 0.1667, 0.337], ["H", 0.8333, 0.5, 0.337], ["H", 0.0, 0.8333, 0.337], ["H", 0.0, 0.3333, 0.337], ["Si", 0.0019, 0.5027, 0.9995], ["Si", 0.1717, 0.8398, 0.9981], ["Si", 0.0019, 0.0003, 0.9983], ["Si", 0.1691, 0.3363, 0.0002], ["Si", 0.336, 0.6702, 0.9979], ["Si", 0.3344, 0.1699, 0.9997], ["Si", 0.5062, 0.5052, 0.9984], ["Si", 0.6677, 0.8359, 0.9989], ["Si", 0.5035, 0.0035, 0.9976], ["Si", 0.6652, 0.3356, 0.9989], ["Si", 0.8386, 0.6678, 0.9989], ["Si", 0.838, 0.1737, 0.9972], ["C", 0.1676, 0.6679, 0.0131], ["C", 0.336, 0.001, 0.0135], ["C", 0.1647, 0.1659, 0.0139], ["C", 0.3357, 0.5024, 0.0131], ["C", 0.4993, 0.8345, 0.013], ["C", 0.4995, 0.3353, 0.0137], ["C", 0.6696, 0.669, 0.0134], ["C", 0.8329, 0.0027, 0.0125], ["C", 0.6681, 0.1673, 0.0126], ["C", 0.8323, 0.4982, 0.0137], ["C", 0.0014, 0.8337, 0.0134], ["C", 0.0002, 0.3345, 0.0137], ["Si", 0.1676, 0.6677, 0.0536], ["Si", 0.3344, 0.0006, 0.0538], ["Si", 0.1666, 0.1667, 0.054], ["Si", 0.3346, 0.5013, 0.0537], ["Si", 0.5002, 0.8341, 0.0536], ["Si", 0.5006, 0.3345, 0.0539], ["Si", 0.6679, 0.6675, 0.0537], ["Si", 0.834, 0.0014, 0.0534], ["Si", 0.6676, 0.1672, 0.0534], ["Si", 0.8335, 0.5, 0.0539], ["Si", 0.0011, 0.8341, 0.0537], ["Si", 0.0, 0.3337, 0.054], ["C", 0.1667, 0.5, 0.0677], ["C", 0.3333, 0.8333, 0.0677], ["C", 0.1667, 1.0, 0.0677], ["C", 0.3333, 0.3333, 0.0677], ["C", 0.5, 0.6667, 0.0677], ["C", 0.5, 0.1667, 0.0677], ["C", 0.6667, 0.5, 0.0677], ["C", 0.8333, 0.8333, 0.0677], ["C", 0.6667, 1.0, 0.0677], ["C", 0.8333, 0.3333, 0.0677], ["C", 0.0, 0.6667, 0.0677], ["C", 0.0, 0.1667, 0.0677], ["Si", 0.1667, 0.5, 0.1086], ["Si", 0.3333, 0.8333, 0.1086], ["Si", 0.1667, 1.0, 0.1086], ["Si", 0.3333, 0.3333, 0.1086], ["Si", 0.5, 0.6667, 0.1086], ["Si", 0.5, 0.1667, 0.1086], ["Si", 0.6667, 0.5, 0.1086], ["Si", 0.8333, 0.8333, 0.1086], ["Si", 0.6667, 1.0, 0.1086], ["Si", 0.8333, 0.3333, 0.1086], ["Si", 0.0, 0.6667, 0.1086], ["Si", 0.0, 0.1667, 0.1086], ["C", 0.1667, 0.6667, 0.1222], ["C", 0.3333, 0.0, 0.1222], ["C", 0.1667, 0.1667, 0.1222], ["C", 0.3333, 0.5, 0.1222], ["C", 0.5, 0.8333, 0.1222], ["C", 0.5, 0.3333, 0.1222], ["C", 0.6667, 0.6667, 0.1222], ["C", 0.8333, 0.0, 0.1222], ["C", 0.6667, 0.1667, 0.1222], ["C", 0.8333, 0.5, 0.1222], ["C", 0.0, 0.8333, 0.1222], ["C", 0.0, 0.3333, 0.1222], ["Si", 0.1667, 0.6667, 0.1628], ["Si", 0.3333, 0.0, 0.1628], ["Si", 0.1667, 0.1667, 0.1628], ["Si", 0.3333, 0.5, 0.1628], ["Si", 0.5, 0.8333, 0.1628], ["Si", 0.5, 0.3333, 0.1628], ["Si", 0.6667, 0.6667, 0.1628], ["Si", 0.8333, 0.0, 0.1628], ["Si", 0.6667, 0.1667, 0.1628], ["Si", 0.8333, 0.5, 0.1628], ["Si", 0.0, 0.8333, 0.1628], ["Si", 0.0, 0.3333, 0.1628], ["C", 1.0, 0.5, 0.1763], ["C", 0.1667, 0.8333, 0.1763], ["C", 0.0, 0.0, 0.1763], ["C", 0.1667, 0.3333, 0.1763], ["C", 0.3333, 0.6667, 0.1763], ["C", 0.3333, 0.1667, 0.1763], ["C", 0.5, 0.5, 0.1763], ["C", 0.6667, 0.8333, 0.1763], ["C", 0.5, 1.0, 0.1763], ["C", 0.6667, 0.3333, 0.1763], ["C", 0.8333, 0.6667, 0.1763], ["C", 0.8333, 0.1667, 0.1763], ["Si", 1.0, 0.5, 0.2171], ["Si", 0.1667, 0.8333, 0.2171], ["Si", 0.0, 0.0, 0.2171], ["Si", 0.1667, 0.3333, 0.2171], ["Si", 0.3333, 0.6667, 0.2171], ["Si", 0.3333, 0.1667, 0.2171], ["Si", 0.5, 0.5, 0.2171], ["Si", 0.6667, 0.8333, 0.2171], ["Si", 0.5, 1.0, 0.2171], ["Si", 0.6667, 0.3333, 0.2171], ["Si", 0.8333, 0.6667, 0.2171], ["Si", 0.8333, 0.1667, 0.2171], ["C", 0.1667, 0.6667, 0.2307], ["C", 0.3333, 0.0, 0.2307], ["C", 0.1667, 0.1667, 0.2307], ["C", 0.3333, 0.5, 0.2307], ["C", 0.5, 0.8333, 0.2307], ["C", 0.5, 0.3333, 0.2307], ["C", 0.6667, 0.6667, 0.2307], ["C", 0.8333, 0.0, 0.2307], ["C", 0.6667, 0.1667, 0.2307], ["C", 0.8333, 0.5, 0.2307], ["C", 0.0, 0.8333, 0.2307], ["C", 0.0, 0.3333, 0.2307], ["H", 0.1667, 0.6667, 0.2538], ["H", 0.3333, 0.0, 0.2538], ["H", 0.1667, 0.1667, 0.2538], ["H", 0.3333, 0.5, 0.2538], ["H", 0.5, 0.8333, 0.2538], ["H", 0.5, 0.3333, 0.2538], ["H", 0.6667, 0.6667, 0.2538], ["H", 0.8333, 0.0, 0.2538], ["H", 0.6667, 0.1667, 0.2538], ["H", 0.8333, 0.5, 0.2538], ["H", 0.0, 0.8333, 0.2538], ["H", 0.0, 0.3333, 0.2538], ["O", 0.8216, 0.1563, 0.6266], ["O", 0.8133, 0.504, 0.6764], ["O", 0.1694, 0.8334, 0.627], ["O", 0.7595, 0.4661, 0.7801], ["O", 0.2852, 0.4533, 0.8591], ["O", 0.6627, 0.7195, 0.8334], ["In", 0.6528, 0.7878, 0.724], ["Dy", 0.5388, 0.5873, 0.869], ["O", 0.0181, 0.7373, 0.706], ["O", 0.5785, 0.1325, 0.7603], ["O", 0.3846, 0.9428, 0.6934], ["O", 0.6578, 0.8308, 0.9643], ["Dy", 0.1612, 0.6774, 0.9333], ["O", 0.0161, 0.9917, 0.6843], ["O", 0.9996, 0.5029, 0.9646], ["O", 0.7511, 0.2419, 0.7044], ["O", 0.5205, 0.6617, 0.913], ["Dy", 0.8443, 0.02, 0.871], ["O", 0.574, 0.6292, 0.6913], ["In", 0.8481, 0.0419, 0.7777], ["In", 0.406, 0.4441, 0.7174], ["O", 0.6568, 0.8388, 0.7831], ["O", 0.485, 0.4946, 0.6245], ["Dy", 0.7685, 0.6917, 0.7901], ["In", 0.6105, 0.8852, 0.8263], ["Dy", 0.1331, 0.6881, 0.815], ["O", 0.1786, 0.8423, 0.9638], ["In", 0.4249, 0.6844, 0.7766], ["O", 0.6657, 0.8383, 0.6285], ["O", 0.8065, 0.0865, 0.822], ["Dy", 0.1928, 0.4641, 0.6584], ["O", 0.5154, 0.5158, 0.9637], ["O", 0.5114, 0.5905, 0.7513], ["O", 0.5634, 0.3775, 0.7225], ["O", 0.904, 0.2541, 0.7687], ["O", 0.0051, 0.2236, 0.8871], ["O", 0.4946, 0.3677, 0.8538], ["O", 0.9588, 0.9278, 0.7841], ["O", 0.5705, 0.1531, 0.8305], ["In", 0.3422, 0.4786, 0.9368], ["In", 0.2576, 0.4215, 0.8147], ["Dy", 0.1899, 0.1539, 0.656], ["O", 0.9857, 0.2577, 0.674], ["O", 0.6522, 0.3281, 0.9643], ["In", 0.9483, 0.2503, 0.7189], ["O", 0.5787, 0.9114, 0.8707], ["Dy", 0.2202, 0.7513, 0.7206], ["O", 0.3297, 0.1653, 0.9658], ["O", 0.2173, 0.9308, 0.7477], ["O", 0.6632, 0.3431, 0.6275], ["O", 0.2146, 0.6792, 0.77], ["Dy", 0.2343, 0.2165, 0.8735], ["Dy", 0.3798, 0.953, 0.7767], ["O", 0.1651, 0.336, 0.9656], ["In", 0.4167, 0.2189, 0.8169], ["Dy", 0.803, 0.3074, 0.6579], ["O", 0.3547, 0.8769, 0.9118], ["Dy", 0.0221, 0.6914, 0.6593], ["O", 0.0105, 0.4876, 0.7286], ["O", 0.3128, 0.3633, 0.678], ["O", 0.6484, 0.2098, 0.9105], ["O", 0.4639, 0.8392, 0.7421], ["O", 0.031, 0.9917, 0.8642], ["Dy", 0.6314, 0.5252, 0.657], ["O", 0.1658, 0.3126, 0.6248], ["Dy", 0.4157, 0.1036, 0.9313], ["O", 0.854, 0.0157, 0.7327], ["In", 0.0687, 0.9627, 0.8221], ["O", 0.5075, 0.0036, 0.9626], ["In", 0.5734, 0.0489, 0.717], ["O", 0.2613, 0.956, 0.8183], ["O", 0.9446, 0.7175, 0.8232], ["O", 0.2092, 0.2026, 0.8221], ["In", 0.8195, 0.3649, 0.9372], ["O", 0.0564, 0.4499, 0.8146], ["Dy", 0.7408, 0.7259, 0.9333], ["O", 0.0007, 0.0103, 0.626], ["O", 0.8088, 0.7208, 0.7418], ["O", 0.747, 0.6334, 0.8896], ["O", 0.1963, 0.5117, 0.9136], ["O", 0.5031, 0.0007, 0.6268], ["In", 0.1032, 0.4488, 0.7648], ["O", 0.8294, 0.4061, 0.8522], ["Dy", 0.021, 0.1633, 0.9349], ["In", 0.546, 0.3142, 0.7643], ["O", 0.1466, 0.6958, 0.8622], ["O", 0.9518, 0.5278, 0.9065], ["O", 0.8506, 0.1901, 0.9617], ["O", 0.9925, 0.9945, 0.9639], ["O", 0.3943, 0.8021, 0.8144], ["Dy", 0.3667, 0.9133, 0.8647], ["O", 0.263, 0.2669, 0.9175], ["O", 0.1829, 0.3533, 0.7356], ["O", 0.3302, 0.651, 0.6265], ["O", 0.3331, 0.6676, 0.9628], ["O", 0.3378, 0.1597, 0.6255], ["Dy", 0.078, 0.4499, 0.8751], ["O", 0.8411, 0.66, 0.9646], ["O", 0.3753, 0.1098, 0.8813], ["O", 0.8303, 0.668, 0.6285], ["O", 0.9989, 0.4912, 0.6295], ["Dy", 0.8237, 0.5232, 0.7235], ["In", 0.9074, 0.6231, 0.8678], ["Dy", 0.0169, 0.9173, 0.729], ["O", 0.2111, 0.6612, 0.677], ["Dy", 0.7982, 0.3001, 0.8082], ["O", 0.6449, 0.9271, 0.6882], ["In", 0.6149, 0.2719, 0.8704], ["Dy", 0.4418, 0.8388, 0.6587], ["O", 0.8009, 0.9494, 0.9146], ["Dy", 0.561, 0.8849, 0.9261], ["Dy", 0.8393, 0.0005, 0.6588]]}, "definitions": "The barrier for holes is the channel's valence edge less the insulator's, and that for electrons is the insulator's conduction edge less the channel's. By our own rule, the glass's valence edge passes over one filled level for every 20 anions, which in oxides usually puts it 0.2 to 0.7 eV under the highest, and with nitrogen can put it further. Its conduction edge passes over up to as many empty levels that are spread over fewer than ten atoms.", "run_times": ["r²SCAN and HSE06 on the channel's crystal in our DFT code (8 atoms): 8 s on 16 vCPUs (Intel Xeon).", "melt, quench and vibrations of the glass with PET-MAD, 6 runs (105 atoms): 1,919 to 2,367 s each on 4 vCPUs (AMD EPYC).", "r²SCAN relaxation of the glass in our DFT code, 6 runs (105 atoms): 134 to 602 s each on 16 vCPUs (AMD EPYC, Intel Xeon).", "levels of the glass in our DFT code, once with HSE06 and twice with dielectric-dependent PBE0, 6 runs (105 atoms): 254 to 641 s each on 16 vCPUs (AMD EPYC, Intel Xeon).", "melt and quench of the insulator on the channel with PET-MAD, 10 runs (280 atoms): 1,009 to 1,487 s each on 16 vCPUs (AMD EPYC).", "r²SCAN relaxation of the stack in our DFT code, 10 runs (376 atoms): 245 to 602 s each on 16 vCPUs (AMD EPYC, Intel Xeon)."]}